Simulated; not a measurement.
{"property": "formation energy and charge levels of a defect in a 2D semiconductor or insulator", "host": "monolayer h-BN (honeycomb)", "formula": "BN", "defect": "an adatom of Lu", "symbol": "Lu_ad", "series": ["Adatoms on monolayer h-BN, with what is put in changing", "Monolayers with Lu as an adatom, with the host changing"], "method": "Plane-wave PAW DFT in our DFT code, on a free-standing monolayer that repeats only in its plane, with no symmetry and no vibrations. r²SCAN+rVV10 made 88 rough relaxations in a cell of 50 sites at one k-point, from different sites, remade bonds, random moves and net spins, and from the lowest neutral shapes among 120 relaxations in a learned potential. The search had no starts from the learned potential PET-MAD. In 3,051 other cases its starts gave a neutral form over 0.1 eV (4% of a typical gap) below the other first starts' in 1.0%, and such a form of another defect in 2.4%. That test covered only neutral states. r²SCAN+rVV10 relaxed the lowest few at each charge in the main cell of 162 sites at Γ, and HSE06, which has no dispersion here, relaxed the lowest few of those, and each charge's shape at the next. r²SCAN+rVV10 also tried HSE06's lowest. rev-vdW-DF2 relaxed only r²SCAN+rVV10's lowest, or failing that HSE06's. Each of these three functionals has its own lattice, which is held. Forces were brought under 0.025 eV/Å. The charges from −2 to +2 were tried. The screened hybrid is a single point on HSE06's structure. It is r²SCAN with a share of exact exchange that follows the sheet's calculated screening, from 18% at short range to 100% at long range. Spin–orbit coupling is only in the values that name it, which are single points with any moment along the normal. Each listed charge's lowest state in the main cell was tested by our DFT code's search for lower electronic states. A charged cell is corrected to a lone defect by our own form of the dielectric-slab correction (after Komsa and others, Phys. Rev. X 4, 031044), with r²SCAN+rVV10's static polarisabilities and the far atoms' potentials.", "lab_check_and_known_error": "This kind missed its lab check for levels, sites and ionisation energies, and passed it for the type of doping. The levels were measured by tunnelling in Mo and W dichalcogenides on substrates, while these sheets are free, and are themselves uncertain by 0.1 to 0.35 eV. With spin–orbit shifts added, HSE06's one-electron levels missed 21 measured depths by 0.30 eV on average (14% of the gap, against a mark of 10%), mostly by being shallower, and ordered 87% of clearly different pairs rightly. Its charge transition levels missed 12 by 0.29 eV (15%), the screened hybrid's by 0.27 (14%), and both ordered only 55% rightly. HSE06 had the measured type of doping in 24 of 26 cases, and the site, shape or spin in 10 of 14, some of them measured on thicker crystals, and two hosts' ionisation energies missed by 3% on average. Before doubtful measurements were set aside those were 25 of 29, 10 of 15 and, for three hosts, 6%. No formation energy was checked against a measurement. In r²SCAN+rVV10, and mostly in Mo and W dichalcogenides, a cell about twice as large moved formation energies and levels by 0.02 eV on average (under 1% of the mean energy or gap), though a shallow carrier's can move by 0.2. In that functional VASP repeated 49 formation energies to 0.02 eV on average (0.7% of their mean size), and 99 levels to under 0.01 eV (0.3% of the gap). In 59 cases from across this kind, a search with three times the starts found an HSE06 state that was over 0.1 eV lower (4% of a typical gap) at 10 of 195 charges, by up to 0.85 eV, though at none in a Mo or W dichalcogenide.", "definitions": "A defect counts as named while its guests stay near their sites and no other atom leaves its own by most of a bond. Other defects of the same atoms, such as swaps, weren't searched in full. Charge transition levels are thermodynamic, between the lowest shapes and spins found at each charge, and include the weakly screened energy of charging a sheet in vacuum. Of the band gaps, only the screened hybrid's and G₀W₀'s have that energy too, so a level just beyond another method's edge (a negative depth) can be inside a free sheet's gap. The screened hybrid's depths can be a few tenths of an eV too large, as its gap is mostly wider than G₀W₀'s and lacks spin–orbit coupling. A substrate or a dielectric would narrow the gap, and make donors and acceptors shallower. A carrier spreads over the cell if its mean weight on the outer half of the atoms is over 60% of that on all. A charge that is only such a carrier isn't counted, and a method that doesn't hold a charge has no value for its levels. A defect that is positive at mid-gap acts as a donor, and one that is negative as an acceptor, while a neutral one may still be a deep trap. There two charges are given where a level lies within 0.1 eV, and a neutral defect's spread carrier counts as given up. The screening length is 2π times the in-plane polarisability. One-electron levels are Kohn–Sham eigenvalues above that method's valence band, aligned by the far atoms with no charge correction. They're among the ten bands on either side of the last filled one, less those that spread over the cell. Without spin or spin–orbit coupling each holds two electrons. HSE06's solid reservoirs have r²SCAN+rVV10's cells, which are scaled to its own minimum unless they hold layers, chains or molecules. In a limit that is rich in one of the host's elements, the monolayer sets the other's, and no further compound is considered. A method in which the monolayer is unstable against its elements has no such limits. Heights count from the bent sheet, and nearest atoms are in Å from the defect's middle, with z along the normal. Moments are Hirshfeld's. A small v is a vacancy.", "notes": ["The bottom of this sheet's conduction band is a weakly bound state near the vacuum level, so depths from it are less sure.", "Lu_ad(0) is counted, in r²SCAN+rVV10 and the runs that start from it, with another shape. There: One Lu lies 2.42 Å from the sheet's middle plane, in a hollow, with 3 B at 2.57 and 2.98 (×2) Å and 3 N at 2.71 (×2) and 3.04 Å.", "Lu_ad(-1) bends or strains the whole cell, so its energy depends on the cell's size.", "In r²SCAN+rVV10 the level to the charge -2 lies well inside the conduction band, and isn't listed.", "In HSE06 the charge -1 is stable over less than 0.15 eV, which is within the method's error."], "host_values": {"lattice_constants_Å": {"HSE06": [2.495], "r²SCAN+rVV10": [2.499], "rev-vdW-DF2": [2.509]}, "bonds_in_HSE06_Å": {"B–N": [1.44]}, "band_gap_eV": {"HSE06": 5.67, "screened hybrid": 7.72, "r²SCAN+rVV10": 5.21, "rev-vdW-DF2": 4.36, "r²SCAN+rVV10 with spin–orbit coupling": 5.21, "G₀W₀ from r²SCAN, on HSE06's structure": 7.34}, "valence_band_from_the_vacuum_eV": {"HSE06": -6.57, "screened hybrid": -7.85, "r²SCAN+rVV10": -6.04, "rev-vdW-DF2": -5.97, "r²SCAN+rVV10 with spin–orbit coupling": -6.04}, "static_screening_length_in_r²SCAN+rVV10_Å": 8.6, "formation_energy_eV_per_formula_unit": {"HSE06": -2.67, "r²SCAN+rVV10": -2.69, "rev-vdW-DF2": -2.55}}, "formation_energy_when_neutral_eV": {"caution": "Some of these results are doubtful; see the notes after them.", "from hcp Lu": {"HSE06": 3.76, "r²SCAN+rVV10": 3.94, "rev-vdW-DF2": 3.59}, "notes_on_the_results": {"caution": ["At the charge 0, r²SCAN+rVV10 has another shape or spin than HSE06, and rev-vdW-DF2 starts from that."]}}, "energy_released_as_the_free_neutral_atom_joins_the_sheet_eV": {"HSE06": 0.23, "r²SCAN+rVV10": 0.62, "rev-vdW-DF2": 0.6}, "charge_with_the_Fermi_level_at_mid_gap": {"HSE06": "+1 or 0", "screened hybrid": "+1", "r²SCAN+rVV10": "0", "rev-vdW-DF2": "0"}, "charges_stable_within_the_gap": {"HSE06": [1, 0, -1], "screened hybrid": [2, 1, 0, -1]}, "charge_transition_levels": [{"transition": "(+2/+1)", "from_the_vacuum_eV": {"HSE06": -7.58, "screened hybrid": -7.56, "r²SCAN+rVV10": -7.39, "rev-vdW-DF2": -7.67, "r²SCAN+rVV10 with spin–orbit coupling": -7.33}, "above_the_valence_band_eV": {"HSE06": -1.01, "screened hybrid": 0.29, "r²SCAN+rVV10": -1.35, "rev-vdW-DF2": -1.7, "r²SCAN+rVV10 with spin–orbit coupling": -1.29}, "below_the_conduction_band_eV": {"HSE06": 6.68, "screened hybrid": 7.43, "r²SCAN+rVV10": 6.56, "rev-vdW-DF2": 6.06, "r²SCAN+rVV10 with spin–orbit coupling": 6.5}}, {"transition": "(+1/0)", "caution": "Some of these results are doubtful; see the notes after them.", "from_the_vacuum_eV": {"HSE06": -3.79, "screened hybrid": -3.87, "r²SCAN+rVV10": -3.88, "rev-vdW-DF2": -4.02, "r²SCAN+rVV10 with spin–orbit coupling": -3.93}, "above_the_valence_band_eV": {"HSE06": 2.78, "screened hybrid": 3.98, "r²SCAN+rVV10": 2.16, "rev-vdW-DF2": 1.95, "r²SCAN+rVV10 with spin–orbit coupling": 2.11}, "below_the_conduction_band_eV": {"HSE06": 2.89, "screened hybrid": 3.74, "r²SCAN+rVV10": 3.04, "rev-vdW-DF2": 2.41, "r²SCAN+rVV10 with spin–orbit coupling": 3.1}, "notes_on_the_results": {"caution": ["At the charge 0, r²SCAN+rVV10 has another shape or spin than HSE06, and rev-vdW-DF2 starts from that."]}}, {"transition": "(0/-1)", "caution": "Some of these results are doubtful; see the notes after them.", "from_the_vacuum_eV": {"HSE06": -1.04, "screened hybrid": -0.97, "r²SCAN+rVV10": -1.0, "rev-vdW-DF2": -1.44, "r²SCAN+rVV10 with spin–orbit coupling": -1.01}, "above_the_valence_band_eV": {"HSE06": 5.53, "screened hybrid": 6.88, "r²SCAN+rVV10": 5.04, "rev-vdW-DF2": 4.53, "r²SCAN+rVV10 with spin–orbit coupling": 5.03}, "below_the_conduction_band_eV": {"HSE06": 0.14, "screened hybrid": 0.84, "r²SCAN+rVV10": 0.17, "rev-vdW-DF2": -0.17, "r²SCAN+rVV10 with spin–orbit coupling": 0.18}, "notes_on_the_results": {"caution": ["At the charge 0, r²SCAN+rVV10 has another shape or spin than HSE06, and rev-vdW-DF2 starts from that."]}}], "agreement_of_the_methods": "HSE06, r²SCAN+rVV10 and rev-vdW-DF2 agree on the sign of the formation energy from the elements, and span 0.35 eV, or 9% of the largest. HSE06, screened hybrid, r²SCAN+rVV10 and rev-vdW-DF2 disagree on its charge at mid-gap, though a level lies close to there. From the vacuum, the 4 functionals' (+2/+1) levels span 0.28 eV, or 5% of HSE06's gap. From the vacuum, the 4 functionals' (+1/0) levels span 0.23 eV, or 4% of HSE06's gap. From the vacuum, the 4 functionals' (0/-1) levels span 0.47 eV, or 8% of HSE06's gap.", "states": [{"charge": 2, "method": "HSE06", "net_spin_μB": 1, "structure": "One Lu lies 2.10 Å from the sheet's middle plane, in a hollow, with 3 N at 2.44 Å and 3 B at 2.63 Å. The sheet bends by 0.2 Å across the cell.", "largest_moments_μB": ["Lu 0.84"], "Bader_charges_e": ["Lu +1.59"], "one_electron_levels_in_the_gap_eV": {"HSE06": ["1.49 (×2): up, empty, 71% on Lu, 14% on B, 14% on N", "2.05: up, empty, 89% on Lu, 7% on N", "2.33 (×2): up, empty, 85% on Lu, 9% on N, 6% on B", "4.53 (×2): up, empty, 36% on B, 35% on Lu, 30% on N", "5.02 (×3): up, empty, 60% on B, 28% on N, 12% on Lu", "1.16: down, empty, 77% on Lu, 13% on N, 10% on B", "2.02 (×2): down, empty, 66% on Lu, 18% on B, 16% on N", "2.52: down, empty, 86% on Lu, 8% on N, 6% on B", "3.03 (×2): down, empty, 83% on Lu, 9% on N, 7% on B", "4.87 (×2): down, empty, 43% on B, 30% on Lu, 27% on N", "5.10: down, empty, 64% on B, 30% on N, 6% on Lu", "5.15: down, empty, 57% on B, 29% on N, 14% on Lu"], "r²SCAN+rVV10 with spin–orbit coupling": ["0.50: empty", "0.72: empty", "0.80: empty", "1.16: empty", "1.28: empty", "1.33: empty", "1.44: empty", "1.66: empty", "1.94: empty", "2.36: empty", "2.48: empty", "3.81: empty", "3.86: empty", "4.13 (×2): empty", "4.30: empty", "4.34 (×2): empty", "4.39: empty", "4.43: empty"]}, "charge_correction_eV": 3.86, "nearest_atoms": ["Lu 0.00 0.00 2.27", "N -1.23 0.71 0.28", "N 0.00 -1.43 0.28", "N 1.24 0.71 0.28", "B -1.28 -0.74 0.09", "B 0.00 1.48 0.09", "B 1.29 -0.74 0.10"], "next_states_found": [{"higher_by_eV": {"HSE06": 0.13}, "net_spin_μB": 1, "structure": "One Lu lies 2.06 Å from the sheet's middle plane, in line with a site of B along the normal, with 7 B at 2.31 and 3.24 (×6) Å and 3 N at 2.45 Å."}]}, {"charge": 1, "method": "HSE06", "net_spin_μB": 0, "structure": "One Lu lies 2.42 Å from the sheet's middle plane, in a hollow, with 3 N at 2.75 Å and 3 B at 2.87 Å.", "Bader_charges_e": ["Lu +0.90"], "one_electron_levels_in_the_gap_eV": {"HSE06": ["1.02: filled, 83% on Lu, 10% on N, 7% on B", "3.36 (×2): empty, 71% on Lu, 17% on B, 12% on N", "3.70: empty, 86% on Lu, 8% on N, 7% on B", "3.99 (×2): empty, 89% on Lu, 6% on N, 5% on B", "5.07 (×2): empty, 44% on Lu, 28% on B, 28% on N", "5.65: empty, 59% on B, 29% on N, 12% on Lu"], "r²SCAN+rVV10 with spin–orbit coupling": ["0.93 (×2): filled", "2.35 (×2): empty", "2.55 (×2): empty", "2.91 (×2): empty", "3.28 (×2): empty", "3.35 (×2): empty", "4.44 (×2): empty", "4.61 (×2): empty", "4.95 (×2): empty", "5.02 (×4): empty"]}, "charge_correction_eV": 0.94, "nearest_atoms": ["Lu 0.00 0.00 2.51", "N 0.00 -1.43 0.16", "N -1.24 0.72 0.16", "N 1.24 0.72 0.15", "B -1.27 -0.73 0.04", "B 1.27 -0.73 0.04", "B 0.00 1.47 0.04"], "next_states_found": [{"higher_by_eV": {"HSE06": 0.04}, "net_spin_μB": 0, "structure": "One Lu lies 2.35 Å from the sheet's middle plane, in line with a site of B along the normal, with 1 B at 2.52 Å and 3 N at 2.72 Å."}, {"higher_by_eV": {"HSE06": 0.71}, "net_spin_μB": 2, "structure": "One Lu lies 2.19 Å from the sheet's middle plane, in a hollow, with 3 N at 2.54 and 2.57 (×2) Å and 3 B at 2.61 and 2.70 (×2) Å. The sheet bends by 0.2 Å across the cell."}]}, {"charge": 0, "method": "HSE06", "net_spin_μB": 1, "structure": "One Lu lies 2.63 Å from the sheet's middle plane, bridging two atoms, with 1 N at 2.59 Å and 3 B at 2.64 and 3.20 (×2) Å. The sheet bends by 0.2 Å across the cell.", "largest_moments_μB": ["Lu 0.54", "B 0.18"], "Bader_charges_e": ["Lu +0.44"], "one_electron_levels_in_the_gap_eV": {"HSE06": ["2.15: up, filled, 81% on Lu, 11% on N, 8% on B", "3.34: up, filled, 51% on Lu, 29% on B, 20% on N", "5.02: up, empty, 63% on Lu, 23% on B, 14% on N", "5.28 (×2): up, empty, 75% on Lu, 13% on B, 12% on N", "5.34: up, empty, 77% on Lu, 12% on B, 11% on N", "5.47: up, empty, 74% on Lu, 14% on B, 11% on N", "5.58: up, empty, 52% on Lu, 26% on B, 22% on N", "2.33: down, filled, 84% on Lu, 9% on N, 7% on B", "5.19 (×2): down, empty, 55% on Lu, 30% on B, 16% on N", "5.34: down, empty, 67% on Lu, 17% on B, 16% on N", "5.44 (×2): down, empty, 74% on Lu, 14% on B, 12% on N"], "r²SCAN+rVV10 with spin–orbit coupling": ["2.20: filled", "2.44: filled", "3.08: filled", "4.23: empty", "4.36: empty", "4.49: empty", "4.58: empty", "4.67: empty", "4.77: empty", "4.91: empty", "4.97 (×2): empty", "5.04: empty", "5.20: empty"]}, "nearest_atoms": ["Lu 0.00 0.00 2.83", "N -0.44 -0.28 0.30", "B 0.83 0.45 0.37", "B -1.69 0.44 0.17", "B -0.44 -1.73 0.17"], "next_states_found": [{"higher_by_eV": {"HSE06": 0.01}, "net_spin_μB": 1, "structure": "One Lu lies 2.55 Å from the sheet's middle plane, in a hollow, with 3 B at 2.58 and 3.16 (×2) Å and 2 N at 2.79 Å. The sheet bends by 0.2 Å across the cell."}]}, {"charge": -1, "method": "HSE06", "net_spin_μB": 0, "structure": "One Lu lies 2.65 Å from the sheet's middle plane, bridging two atoms, with 3 B at 2.42 and 3.21 (×2) Å and 1 N at 2.60 Å. The sheet bends by 0.6 Å across the cell.", "Bader_charges_e": ["Lu +0.32"], "one_electron_levels_in_the_gap_eV": {"HSE06": ["0.31: filled, 85% on N, 14% on B", "0.47: filled, 83% on N, 16% on B", "3.15: filled, 76% on Lu, 12% on B, 12% on N", "4.56: filled, 42% on B, 40% on Lu, 18% on N"], "r²SCAN+rVV10 with spin–orbit coupling": ["0.28 (×2): filled", "0.44 (×2): filled", "2.86 (×2): filled", "4.29 (×2): filled", "5.15 (×4): empty"]}, "charge_correction_eV": 1.0, "nearest_atoms": ["Lu 0.00 0.00 3.13", "B 0.91 0.55 0.96", "N -0.37 -0.20 0.57", "B -0.36 -1.62 0.39", "B -1.60 0.52 0.39"], "next_states_found": [{"higher_by_eV": {"HSE06": 0.03}, "net_spin_μB": 0, "structure": "One Lu lies 2.60 Å from the sheet's middle plane, with 3 B at 2.38 and 3.22 (×2) Å and 2 N at 2.83 Å. The sheet bends by 0.5 Å across the cell."}, {"higher_by_eV": {"HSE06": 0.06}, "net_spin_μB": 2, "structure": "One Lu lies 2.30 Å from the sheet's middle plane, in a hollow, with 3 B at 2.65 Å and 3 N at 2.71 Å. The sheet bends by 0.4 Å across the cell."}]}], "lowest_neutral_shapes_of_the_search": [{"method": "r²SCAN+rVV10, roughly, in the small cell", "above_the_lowest_eV": 0.0, "net_spin_μB": 1, "structure": "One Lu lies 2.44 Å from the sheet's middle plane, in a hollow, with 3 B at 2.57, 3.00 and 3.02 Å and 3 N at 2.73 (×2) and 3.08 Å."}, {"method": "r²SCAN+rVV10, roughly, in the small cell", "above_the_lowest_eV": 0.03, "net_spin_μB": 1, "structure": "One Lu lies 2.36 Å from the sheet's middle plane, in a hollow, with 3 B at 2.70, 2.72 and 2.90 Å and 3 N at 2.70, 2.76 and 2.78 Å."}, {"method": "r²SCAN+rVV10, roughly, in the small cell", "above_the_lowest_eV": 0.49, "net_spin_μB": 3, "structure": "One Lu lies 2.12 Å from the sheet's middle plane, in a hollow, with 3 N at 2.55 Å and 3 B at 2.56 Å."}], "run_times": ["r²SCAN+rVV10 single point in our DFT code (50 atoms): 9 s on 4 vCPUs (AMD EPYC).", "r²SCAN+rVV10 rough relaxations of the search, up to eight in turn, in our DFT code, 20 runs (51 atoms): 105 to 6,209 s each on 4 vCPUs (AMD EPYC 9755).", "relaxations with a learned potential, and not DFT (51 atoms): 6 s on one shared H100.", "r²SCAN+rVV10 single point in our DFT code, 6 runs (162 to 163 atoms): 28 to 249 s each on 16 vCPUs (AMD EPYC, AMD EPYC 9755).", "r²SCAN+rVV10 relaxation in our DFT code, 15 runs (163 atoms): 97 to 2,304 s each on 16 vCPUs (AMD EPYC 9755).", "HSE06 single point in our DFT code (162 atoms): 16 s on one H200.", "HSE06 relaxation in our DFT code, 16 runs (163 atoms): 14 to 105 s each on one H100.", "HSE06 search for a lower electronic state in our DFT code, 7 runs (163 atoms): 35 to 46 s each on one H100.", "r²SCAN+rVV10 search for a lower electronic state in our DFT code, 6 runs (163 atoms): 354 to 1,945 s each on 16 vCPUs (AMD EPYC 9755).", "screened hybrid single point in our DFT code (162 atoms): 33 s on one H200.", "screened hybrid single point with a search for a lower electronic state in our DFT code, 4 runs (163 atoms): 45 to 141 s each on one H100.", "rev-vdW-DF2 single point in our DFT code (162 atoms): 27 s on 16 vCPUs (AMD EPYC).", "rev-vdW-DF2 relaxation with a search for a lower electronic state in our DFT code, 4 runs (163 atoms): 237 to 405 s each on 16 vCPUs (AMD EPYC 9755, Intel Xeon Platinum 8488C).", "r²SCAN+rVV10 spin–orbit single point in our DFT code (162 atoms): 14 s on one H200.", "r²SCAN+rVV10 spin–orbit single point with a search for a lower electronic state in our DFT code, 4 runs (163 atoms): 12 to 31 s each on one H100."]}